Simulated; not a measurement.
{"formula": "Cr7C3", "space_group": "Pnma", "property": "pair of antisites", "of": {"defect": "C and Cr on each other's sites", "charge": 0}, "method": {"name": "r²SCAN supercell, relaxed in a fixed cell", "program": "dft", "known_error": "It wasn't checked against measurement; in our tests larger cells changed it by up to 0.52 eV, and may change it by more where the two atoms aren't neighbours or leave their sites."}, "notes": ["Those differ slightly, which adds to the error of any difference between the runs, and can by itself fail a check.", "An element's sites are numbered in the order in which the structure lists them.", "The remaining notes are on the crystal's structure and ground state.", "r²SCAN puts the magnetic metals Cr, Fe and Co too low in energy beside many of their compounds, so one that has been made can seem unstable, most of all where that element is among its competing phases.", "r²SCAN can give a metal moments that are too large, or that the real one lacks, and can choose the wrong order."], "values": {"energy_to_exchange_two_nearby_atoms_eV": null}, "structure": {"cell": {"a": 4.501, "b": 6.944, "c": 11.961}, "sites": [["Cr", "4c", 0.0566, 0.25, 0.1235], ["Cr", "4c", 0.2561, 0.25, 0.7027], ["Cr", "4c", 0.2704, 0.25, 0.9141], ["Cr", "8d", 0.0485, 0.0642, 0.3103], ["Cr", "8d", 0.2527, 0.0665, 0.5171], ["C", "4c", 0.4584, 0.25, 0.063], ["C", "8d", 0.035, 0.0319, 0.8486]], "relaxed_in": "r²SCAN", "starting_structure": "a measured one from the Crystallography Open Database"}, "ground_state": {"method": "r²SCAN", "program": "dft", "energy_above_hull_meV_per_atom": 77, "magnetic_order": "antiferromagnetic"}, "notes_on_the_results": {"notes": ["Its energy isn't settled. The relaxation of its likeliest form didn't finish, and that may lie lower than the rest. It changes the moments of atoms over 5.0 Å away by up to 1.1 μB, so the supercell has left the crystal's magnetic state. A pair that lies 1.28 eV above the cheapest fails a check. It changes the moments of atoms over 5.0 Å away by up to 1.6 μB, so the supercell has left the crystal's magnetic state. In a supercell of 80 atoms that repeats every 8.3 Å, the calculation gave 4.19 eV for the exchange of C1–Cr5 (2.07 Å). The swap is set against the supercell relaxed without it, which lies 0.05 eV under the undistorted crystal. The cell's net moment changed by 0.82 μB. A lone swap's energy in this crystal may be very different, so nothing here counts as a value. C2–Cr4 (4.18 Å), C1–Cr4 (3.72 Å), C1–Cr4 (3.71 Å), C1–Cr4 (3.74 Å), C2–Cr5 (3.60 Å), C2–Cr4 (2.76 Å) and C2–Cr4 (2.74 Å) don't count, since on relaxing one of the two atoms goes back to its own site, or to another site of its element, or a like atom takes the site that it left. But the exchange of C2–Cr4 (4.18 Å) then leaves another defect, with an atom of C 2.4 Å from the nearest C site. That takes only about 2.3 eV, on the relaxation's k-points and with no further check, so the crystal may disorder more easily than its swap suggests."]}, "run_times": {"this_property": ["The learned potential PET-OMat, relaxations of a supercell with an antisite pair, 2 runs (80 atoms): 1.8 min (27 defect positions) and 4.2 min (28 defect positions) on 16 vCPUs.", "r²SCAN relaxation in a fixed cell, with its SCF unconverged, 31 runs (80 atoms, 24 k-points, spin-polarised): from 31 min to 3.6 h (5 steps) on 16 vCPUs, summing to 42 h.", "r²SCAN relaxation in a fixed cell, out of memory, 16 runs (80 atoms, 24 k-points, spin-polarised): 5 to 11 s each on 32 vCPUs (AMD EPYC), summing to 1.9 min.", "r²SCAN relaxation in a fixed cell (80 atoms, 24 k-points, spin-polarised, 9 steps): 15 min on 16 vCPUs (AMD EPYC).", "r²SCAN single point, with its SCF unconverged (80 atoms, 24 k-points, spin-polarised): 34 min on 16 vCPUs (AMD EPYC).", "r²SCAN single point (80 atoms, 24 k-points, spin-polarised): 68 min on 32 vCPUs (Intel Xeon).", "r²SCAN single point (80 atoms, 24 k-points, spin-polarised): 30 min on 16 vCPUs (AMD EPYC).", "r²SCAN relaxation in a fixed cell (80 atoms, 24 k-points, spin-polarised, 15 steps): 4.7 h on 32 vCPUs (AMD EPYC).", "r²SCAN relaxation in a fixed cell (80 atoms, 24 k-points, spin-polarised, 15 steps): 5.8 h on 16 vCPUs (AMD EPYC).", "r²SCAN single point, 35 runs (80 atoms, 24 k-points, spin-polarised): 3.3 to 7.1 min each on 16 vCPUs (AMD EPYC), summing to 2.7 h.", "r²SCAN single point, 6 runs (80 atoms, 245 k-points, spin-polarised): 13 to 24 min each on 32 vCPUs, summing to 1.9 h.", "r²SCAN relaxation in a fixed cell, unfinished (80 atoms, 24 k-points, spin-polarised): 5.0 h on 16 vCPUs (AMD EPYC).", "r²SCAN single point, 2 runs (40 atoms, spin-polarised): 2.2 min (48 k-points) and 11 min (490 k-points) on 16 vCPUs (AMD EPYC).", "r²SCAN relaxation in a fixed cell, 21 runs (80 atoms, 24 k-points, spin-polarised): from 9.7 min (6 steps) to 52 min (38 steps) on 16 vCPUs (AMD EPYC), summing to 8.2 h.", "r²SCAN relaxation in a fixed cell, unconverged (80 atoms, 24 k-points, spin-polarised, 60 steps): 1.8 h on 16 vCPUs (AMD EPYC).", "Together these used 1316 vCPU-hours.", "Its runs, timed or not, include those on the perfect crystal."]}}